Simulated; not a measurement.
{"formula": "In3AlO6", "space_group": "R-3", "property": "point defect", "of": {"defect": "Sm on In's site"}, "method": {"name": "HSE06 supercell at one k-point, with the atoms held where r²SCAN left them after a search in PBEsol, and corrected for its size, with the 4f electrons of Sm held in the core, as many as Sm³⁺ has", "program": "VASP 6.6.1, with our DFT code for the band gap and the permittivities, and pydefect 0.10.1 for the correction", "known_error": "This sort of defect wasn't checked systematically, but donors' levels deeper than 0.1 eV were 0.3 eV from measured ones on average, and anion vacancies' 0.5 eV; any level at which the 4f shell of Sm gains or loses an electron is missing, and so is any charge that needs one."}, "notes": ["Charges from +2 to −2 were calculated, in a supercell of 80 atoms whose images lie 10.5 Å apart. There, at one mean-value k-point, away from Γ, VASP relaxed 16 defect structures with PBEsol, and then, with r²SCAN, the best at each charge that the defect held. A relaxation stops, often at its first step in the second functional, once it is predicted to gain under 4 meV more in the first or 8 meV in the second, and that gain is counted. One that runs out of steps may have up to 50 meV left. The size correction (after Kumagai and Oba) uses a static permittivity of 10.0 to 11.1 by axis.", "An electron that might trap itself beside it wasn't sought.", "The remaining notes are on the crystal's structure and ground state.", "The gap of an oxide of Zn, Cd, In or tetravalent Sn in r²SCAN is often half the real one."], "caution": "Some of these results are doubtful; see the notes after them.", "structure": {"cell": {"a": 8.851, "c": 10.459}, "sites": [["In", "18f", 0.0422, 0.267, 0.2066], ["Al", "3a", 0, 0, 0], ["Al", "3b", 0, 0, 0.5], ["O", "18f", 0.0246, 0.1979, 0.4031], ["O", "18f", 0.0265, 0.1829, 0.8877]], "relaxed_in": "r²SCAN", "starting_structure": "a calculated one from the Alexandria database"}, "values": {"stable_charges": null, "transition_levels": null}, "ground_state": {"method": "r²SCAN", "program": "our DFT code", "energy_above_hull_meV_per_atom": 25, "magnetic_order": "none"}, "notes_on_the_results": {"notes": ["VASP then ran HSE06 on two of the defect's structures and on the perfect cell, with the atoms held. Those are the states that were stable in r²SCAN or might become so, and the hybrid hasn't tested any other charge. The valence-band top is the perfect cell's highest level, moved by r²SCAN's step from its k-point to the true top, and the gap of 3.3 eV is HSE06's by our DFT code.", "Its levels in HSE06 aren't settled, since the study in r²SCAN, with self-interaction taken out, traps a hole on it, and the hybrid binds it less than that study does, and by under 0.6 eV if at all, on a structure from that study.", "Counting from the valence-band top, the study from r²SCAN's energies, in the same gap, has (+1/0) at 0.49 eV. That study's energy at a charge of +1 isn't plain r²SCAN's, whose self-interaction tends to spread a carrier. The trapped hole's energy is taken from its orbital, as calculated in the same structure without that carrier. Not all of that study's levels are settled.", "These further numbers aren't settled. By HSE06's own states, at +1 and 0, (+1/0) lies 0.19 eV above the valence-band top."]}, "run_times": {"this_property": ["Our DFT code, r²SCAN single point (20 atoms, 54 k-points): 8 s on 4 vCPUs (AMD EPYC).", "Our DFT code, HSE06 single point with band energies (20 atoms, 54 k-points, bands at 2 k-points): 81 s on 16 vCPUs (AMD EPYC).", "Our DFT code, r²SCAN single point with band energies (20 atoms, 81 k-points, bands at 4 k-points): 9 s on 4 vCPUs (AMD EPYC).", "Our DFT code, r²SCAN DFPT Γ-point phonons, permittivity and Born charges with their ground state (20 atoms, 81 k-points, further k-points of its own for the field's response): 68 s on 16 vCPUs (AMD EPYC).", "pydefect, finite-size charge corrections, 22 runs: 2 to 3 s each on 4 vCPUs, summing to 48 s.", "Its runs, timed or not, include those on the perfect crystal, and the semilocal search for the defect's structures."]}}